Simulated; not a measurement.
{"formula": "SrSn2Cl6·5H2O", "space_group": "C2/c", "property": "point defect", "of": {"defect": "Fe on Sn's site"}, "method": {"name": "r²SCAN+rVV10 supercell at one k-point, searched from several starting structures in PBEsol, corrected for its size, and set against HSE06's band edges", "program": "VASP 6.6.1, with our DFT code for the band edges and the permittivity, and pydefect 0.10.1 for the correction", "known_error": "Twenty-nine levels of Ti to Cu, nearly all in tetrahedral semiconductors, were 0.2 eV from measured ones on average, but both in gaps of over 3.5 eV were 0.8 too high; formation energies were 0.5 eV off for Schottky and Frenkel pairs, nearly all in halides, and a like calculation of neutral oxygen vacancies was 0.8 eV off."}, "notes": ["Charges from +2 to −4 were calculated, in a supercell of 96 atoms whose images lie 10.6 Å apart. There, at one mean-value k-point, away from Γ, VASP relaxed 37 defect structures with PBEsol, and then, with r²SCAN+rVV10, the best at each charge that the defect held. A relaxation stops, often at its first step in the second functional, once it is predicted to gain under 4 meV more in the first or 8 meV in the second, and that gain is counted. One that runs out of steps may have up to 50 meV left. The size correction (after Kumagai and Oba) uses a static permittivity of 9.8 to 15.2 by axis.", "The remaining notes are on the crystal's structure and ground state.", "The gap in r²SCAN+rVV10 is typically 20 to 30% too narrow, by our tests."], "caution": "Some of these results are doubtful; see the notes after them.", "values": {"stable_charges": null, "transition_levels": null, "formation_energy_with_fermi_level_at_valence_band_top_eV": null, "formation_energy_with_fermi_level_in_mid_gap_eV": null}, "structure": {"cell": {"a": 14.737, "b": 11.898, "c": 8.95, "beta": 115.77}, "sites": [["Sr", "4e", 0, 0.0076, 0.25], ["Sn", "8f", 0.1331, 0.3954, 0.9806], ["O", "4e", 0, 0.218, 0.25], ["O", "8f", 0.0757, 0.0911, 0.5627], ["O", "8f", 0.1822, 0.0737, 0.3152], ["H", "8f", 0.0573, 0.2673, 0.2741], ["H", "8f", 0.0567, 0.1702, 0.5439], ["H", "8f", 0.1489, 0.0936, 0.6241], ["H", "8f", 0.1861, 0.117, 0.2259], ["H", "8f", 0.2226, 0.1152, 0.4157], ["Cl", "8f", 0.0576, 0.3668, 0.5935], ["Cl", "8f", 0.1416, 0.1739, 0.9634], ["Cl", "8f", 0.1909, 0.3592, 0.3004]], "relaxed_in": "r²SCAN+rVV10", "starting_structure": "a calculated one from the Materials Project"}, "ground_state": {"method": "r²SCAN+rVV10", "program": "our DFT code", "energy_above_hull_meV_per_atom": 2, "magnetic_order": "none"}, "notes_on_the_results": {"notes": ["The band edges are HSE06's, by our DFT code, 4.8 eV apart. Aligned by the mean electrostatic potential, HSE06's valence-band top lies 0.34 eV below r²SCAN+rVV10's, and its conduction-band bottom 0.26 eV above r²SCAN+rVV10's, whose gap is 4.22 eV with the supercell's settings. These values leave out spin–orbit coupling, which narrows the ground state's gap by 0.09 eV. Unless it is said below, a deep level stays put while those edges move, so its depth changes by that edge's shift.", "The defect's levels aren't settled, since at a charge of 0, −1, −2, −3 and −4 a run didn't finish or didn't settle, and at a charge of +2 the whole cell rearranged. Started from the same rearrangement, the perfect supercell gains nothing that matters in PBEsol, so the rearrangement is the defect's own, and reaches too far for this cell.", "The study goes on without counting those runs of the defect, so none of the numbers below is settled. That leaves no calculated state at a charge of +2 and −3, though one there may be stable. It may lie far lower, so any formation energy below may be far too high, and any charge beyond those that were calculated is a guess. As the Fermi level rises through the gap, the defect's charge goes from +1 to 0, then −1, then −2, then −4. (+1/0) lies 2.43 eV above the valence-band top and 2.39 eV below the conduction-band bottom. (0/−1) lies 2.45 eV above the valence-band top and 2.38 eV below the conduction-band bottom. (−1/−2) lies 3.88 eV above the valence-band top and 0.94 eV below the conduction-band bottom. (−2/−4) isn't settled: at a charge of −3, a state that holds its hole may be missing. Whatever that state's energy, the charges −2 and −4 cross 4.08 eV above the valence-band top and 0.74 eV below the conduction-band bottom. The charge of −2 may not be stable at all, since the state at a charge of −3 may lie lower.", "At a charge of 0, with two unpaired electrons and 94% of the atoms' spin on one Fe, it has 5 Cl at 2.33 to 2.47 Å, where Sn had 4 Cl at 2.61 to 3.16 Å, and lies 0.6 Å off the site. At a charge of −1, with three unpaired electrons and 91% of the atoms' spin on one Fe, it has 3 Cl at 2.23 to 2.41 Å, where Sn had 4 Cl at 2.61 to 3.16 Å (of which 2 Cl are now 3.66 to 4.63 Å away), and lies 1.8 Å off the site, and one Cl atom has moved 0.8 Å towards the defect's site. At a charge of +1, with five unpaired electrons and 84% of the atoms' spin on one Fe, it has 5 Cl at 2.24 to 2.38 Å, where Sn had 4 Cl at 2.61 to 3.16 Å, and lies 0.8 Å off the site, and 3 Cl atoms have moved 0.6 to 0.7 Å towards the defect's site. At a charge of −2, with two unpaired electrons and 84% of the atoms' spin on one Fe, it has 3 Cl at 2.25 to 2.43 Å and 1 Sn at 2.46 Å, where Sn had 4 Cl at 2.61 to 3.16 Å (of which 2 Cl are now 3.73 to 4.76 Å away), and lies 1.8 Å off the site, and 2 Cl atoms have moved 0.7 to 0.8 Å off their sites. At a charge of −4, it has 2 Cl at 2.12 to 2.20 Å and 2 Sn at 2.36 to 2.42 Å, where Sn had 4 Cl at 2.61 to 3.16 Å (of which 3 Cl are now 4.21 to 5.71 Å away), and lies 2.8 Å off the site, and one Sn atom has moved 1.5 Å off its site.", "Formation energy, not settled: 1.81 eV with the Fermi level in mid-gap (−0.60 eV at the valence-band top and −2.98 eV at the conduction-band bottom), with chemical potentials, counted from the elements at 0 K, of −0.68 eV for Fe and −0.83 eV for Sn, in equilibrium with solid SnCl₂ from the Materials Project, solid SnCl₂·2H₂O from the Materials Project, solid SnO₂ from the Materials Project, solid FeCl₂·2H₂O from the Materials Project and solid SnCl₄·5H₂O from the Materials Project. By these energies the crystal can't form from Cl₂, H₂ and O₂ at 1000 K and 1 bar (−1.20 eV for Cl, −0.71 eV for H and −1.10 eV for O), so, of the growths that its competing phases allow, the one that needs the least of those gases is taken, whether or not it is the best. Where the energy is below zero, the defect would form until it had moved the Fermi level. These energies put the crystal 2 meV per atom above its competing phases of other formulas, which is within the functional's error, so it is taken as level with them, which narrows the chemical potentials' range or fixes them.", "At a charge of −1 the defect can capture a hole from the valence-band top, which frees 2.45 eV. Its luminescence isn't settled, since its levels aren't, so these numbers are only for information. The atoms then rearrange, by 21.8 amu^½ Å in mass-weighted distance, and give 1.89 eV to phonons, so the emission peaks at 0.56 eV. Of that relaxation, 0.33 eV is the correction for the cell's size, mostly for the ions' polarisation beyond it. The motion and its forces are only those within the cell. An atom moves by 1.5 Å or more, so that distance is too long if a like site lies nearer. By the forces that set off that motion, the phonons' mean energy is 27 meV, and so the Huang–Rhys factor is 71. That makes the band 0.53 eV wide at half its height in the cold, and 0.77 eV at 300 K. The two states' parabolas cross 0.04 eV up, which is the classical barrier to capture without light. Any error in HSE06's gap passes into these energies.", "At a charge of +2, +1, 0, −1, −2, −3 and −4 at least one starting structure didn't settle, or rearranged the whole cell, and is left out. Where Fe has a partly filled d or f shell, its levels are less sure, since r²SCAN misplaces such a shell.", "These further numbers aren't settled. A state at a charge of +2 isn't counted, since the whole cell rearranged. If it is counted, then by r²SCAN+rVV10's own states, at +2, +1, 0, −1, −2 and −4, the uncounted state at a charge of +2 misses being stable by 1.01 eV. With a calculated band mass of 2.9 free-electron masses, a hydrogen-like model would bind the hole at a charge of −3 by roughly 4.6 eV, though it doesn't hold for so tight an orbit.", "At a charge of −4 it has moved so far that it is really an interstitial beside a vacancy. An electron that might trap itself beside it wasn't sought. Only the nearest neighbours are listed, so longer bonds may be left out."]}, "run_times": {"this_property": ["Our DFT code, r²SCAN single point, 2 runs (48 atoms): 11 s (18 k-points) and 36 s (75 k-points) on 16 vCPUs.", "Our DFT code, r²SCAN single point with band energies, 3 runs (48 atoms, 18 k-points): from 26 s (bands at 45 k-points) to 37 s (bands at 75 k-points) on 16 vCPUs (AMD EPYC), summing to 93 s.", "Our DFT code, HSE06 single point with band energies (48 atoms, 12 k-points, bands at 4 k-points): 3.1 min on 32 vCPUs (AMD EPYC).", "Our DFT code, r²SCAN single point with band energies (48 atoms, 36 k-points, bands at 4 k-points): 13 s on 16 vCPUs (AMD EPYC).", "Our DFT code, r²SCAN DFPT Γ-point phonons, permittivity and Born charges with their ground state (48 atoms, 18 k-points, further k-points of its own for the field's response): 2.3 min on 16 vCPUs (AMD EPYC).", "pydefect, finite-size charge corrections, 33 runs: 2 to 4 s each on 4 vCPUs, summing to 82 s.", "Its runs, timed or not, include those on the perfect crystal, and any on an element, but not those behind its hull of competing phases."]}}